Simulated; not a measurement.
{"formula": "HgCd2SeS2", "space_group": "Cmc2_1", "property": "spontaneous polarisation and its reversal", "method": {"name": "r²SCAN+rVV10, by the Berry phase along a path from a relaxed non-polar structure, at 0 K", "program": "The DFT code, with our own scripts for that structure, the path, the branch and the barrier", "known_error": "In our tests on 22 ferroelectric phases, the polarisation at 0 K was typically 28% from the one measured at finite temperature and usually too high, by half or more in all five with barriers under 5 meV per atom. At worst it was 6.6 times the measured one in SrBi₂Ta₂O₉ and 3.5 times in Sn₂P₂S₆, or 1.9 and 2.3 times other published values, which we took up only after seeing those misses. No measurement tests the barrier or the field."}, "notes": ["The polarisation is the change from the reference, a non-polar structure halfway to the reversed crystal, on the one branch that the Berry phase follows over 7 points of a path from there to the crystal, which are interpolated and not relaxed. It is the charge that this route carries, and one that moves other atoms, or turns whole molecules, can give another size or the opposite sign.", "The reference was relaxed with its symmetry held, and is given with its own axes, origin and order of sites.", "The shifts of the crystal's sites run from the reference to the crystal, and are measured from the mean of the S atoms.", "The reference is the top of the path. Another route could be easier.", "The ideal field comes from the path's steepest slope of the energy against the polarisation, with the whole crystal turning over at once. Real crystals switch at far lower fields, by moving the walls between domains, if they don't break down first.", "Of four far references that were found, DFT was given only the one that a learned potential, PET-OMat, chose after relaxing each itself. No value here is the potential's.", "Spin–orbit coupling, which the path leaves out, may narrow the gap along it, and if it closes the gap the polarisation doesn't hold.", "The tests that give the known error had no compound of Hg.", "The remaining notes are on the crystal's structure and ground state.", "Without spin–orbit coupling, a narrow gap in r²SCAN+rVV10 of a compound of Sb, Te, Hg or Tl can be too wide as well as too narrow."], "caution": "Some of these results are doubtful; see the notes after them.", "structure": {"cell": {"a": 12.623, "b": 7.278, "c": 6.87}, "sites": [["Hg", "4a", 0, 0.1774, 0], ["Cd", "8b", 0.1722, 0.3383, 0.4831], ["Se", "4a", 0, 0.1718, 0.6115], ["S", "8b", 0.1696, 0.3363, 0.114]], "relaxed_in": "r²SCAN+rVV10", "starting_structure": "a calculated one from the Alexandria database"}, "values": {"spontaneous_polarisation_μC_per_cm2": 51.8, "switching_barrier_upper_bound_meV_per_atom": 90.9, "polar_well_depth_upper_bound_meV_per_atom": 90.9, "ideal_switching_field_upper_bound_MV_per_cm": 22.6, "its_components_along_the_axes_μC_per_cm2": {"c": -51.8}, "quanta_between_branches_μC_per_cm2": {"c": 34.9}, "shifts_along_the_polarisation_Å": {"Hg": 0.78, "Cd": 0.9, "Se": 0.02, "S": 0.0}, "reference_band_gap_eV": 0.26, "reference_energy_above_the_crystal_meV_per_atom": 90.9, "reference_structure": {"space_group": "Cmcm", "cell": {"a": 13.342, "b": 7.703, "c": 5.891}, "sites": [["Hg", "4c", 0, 0.178, 0.25], ["Cd", "8g", 0.1714, 0.6622, 0.25], ["Se", "4c", 0, 0.8312, 0.25], ["S", "8g", 0.1687, 0.3356, 0.25]]}}, "ground_state": {"method": "r²SCAN+rVV10", "program": "dft", "energy_above_hull_meV_per_atom": 29, "magnetic_order": "none"}, "notes_on_the_results": {"notes": ["The path has a gap at every point that was calculated.", "The search went on to far references, which take a large shear, or a shift of over 1.2 Å for some atom or 0.56 Å as a root mean square, but any that DFT was given couldn't be relaxed, or changed too far as it relaxed."]}, "run_times": {"this_property": ["r²SCAN+rVV10 relaxation, 5 runs (12 atoms): from 8 s (72 k-points, 2 steps) to 27 s (72 k-points, 18 steps) on 16 vCPUs (AMD EPYC), summing to 81 s.", "r²SCAN+rVV10 single point (12 atoms, 120 k-points): 18 s on 4 vCPUs (Intel Xeon).", "r²SCAN+rVV10 single point with band energies (12 atoms, 80 k-points, bands at 84 k-points): 12 s on 16 vCPUs (AMD EPYC).", "r²SCAN+rVV10 single point with band energies, 3 runs (12 atoms, 80 k-points): from 11 s (bands at 7 k-points) to 12 s (bands at 9 k-points) on 4 vCPUs (AMD EPYC), summing to 34 s.", "r²SCAN+rVV10 single point with Berry-phase polarisation, 7 runs (12 atoms, 150 k-points): 56 to 99 s each on 4 vCPUs (AMD EPYC), summing to 8.8 min.", "The learned potential PET-OMat, screening of polarisation-switching paths (12 atoms, 4 paths): 18 s on 4 vCPUs (AMD EPYC).", "Together these used 64 vCPU-minutes."]}}